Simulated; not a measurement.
{"series": "Knocking atoms off bare β-Si₃N₄(10-10), then modified (2 N replaced by 3 O: 8 in the cell, or 6.0 per nm²), along the normal", "what_changes": "the kicked atoms", "about": "These values are gathered from the members' own records, and the series may have further members that aren't given here. A pair of members is compared in the methods that have both. The methods disagree on it if two put it in opposite orders, each by more than any stated margin, and it's otherwise too close to tell if one is within that margin. Signs are counted likewise. A percentage is null where the mean size is within the margin. Agreement between methods doesn't show that they're right.", "quantities": [{"quantity": "the least kick that takes it off, in eV", "methods_and_checks": ["Molecular dynamics in r²SCAN in VASP, on few k-points, with each threshold found to within 3%. Where surfaces are compared, each has one site, chosen for its few bonds to the host, and beside a foreign atom if any is. It needn't be the easiest site. A group's atoms all get the same velocity, and the threshold for a recoil of just one of them could be quite different. A sample was searched again in other functionals. Three thresholds in r²SCAN were checked against electron-beam damage. A threshold's largest part is the energy to free an atom, which was checked by 24 elements' cohesive energies, without zero-point or spin–orbit terms. In r²SCAN those are a mean of 0.36 eV (6%) off, and the differences between elements 0.51 eV (25%), of which 94% have the right sign. The three thresholds meet the marks that were set beforehand, and those differences miss theirs, of 20%. Neither check has a surface of this sort, so it's unchecked."], "members": [{"member": "Si from atom 49, with 4 bonds to O", "note": "It probably has to squeeze past another atom.", "r²SCAN": 25.5}, {"member": "SiO from atom 49, with 4 bonds to O and Si", "note": "It probably has to squeeze past another atom.", "r²SCAN": 28.3}, {"member": "SiO₃ from atom 49, with 4 bonds to O and Si", "note": "SiO leaves. It probably has to squeeze past another atom.", "r²SCAN": 28.9}]}, {"quantity": "the frozen removal energy, in eV", "methods_and_checks": ["In VASP, on few k-points. The energy to take the kicked atoms far away with every atom frozen, theirs and the slab's, as single points on the r²SCAN structure. The slab and the free atoms are each neutral, and each the lowest that a few starting spins led to. The other methods start from r²SCAN's electronic states, and only rVV10 has long-range dispersion. Nothing relaxes, so it's more than a desorption energy. It can't be measured."], "members": [{"member": "Si from atom 49, with 4 bonds to O", "r²SCAN": 20.69, "r²SCAN+rVV10": 20.86, "PBEsol": 20.71, "RPBE": 18.86, "HSE06": 20.72}, {"member": "SiO from atom 49, with 4 bonds to O and Si", "r²SCAN": 17.29, "r²SCAN+rVV10": 17.55, "PBEsol": 16.71, "RPBE": 14.81, "HSE06": 17.57}, {"member": "SiO₃ from atom 49, with 4 bonds to O and Si", "r²SCAN": 20.98, "r²SCAN+rVV10": 21.39, "PBEsol": 20.24, "RPBE": 18.0, "HSE06": 21.36}], "agreement": {"margin": 0.1, "all methods": {"on_each_member's_sign": {"agree": 3, "disagree": 0}, "on_each_pair's_order": {"agree": 2, "disagree": 1}}, "r²SCAN+rVV10 against r²SCAN": {"on_each_member's_sign": {"agree": 3, "disagree": 0}, "on_each_pair's_order": {"agree": 3, "disagree": 0}, "mean_difference": 0.28, "mean_absolute_difference_as_percent_of_the_mean_size": 1.4, "mean_absolute_difference_in_changes_between_members_as_percent_of_their_mean_size": 6.5}, "PBEsol against r²SCAN": {"on_each_member's_sign": {"agree": 3, "disagree": 0}, "on_each_pair's_order": {"agree": 2, "disagree": 1}, "mean_difference": -0.433, "mean_absolute_difference_as_percent_of_the_mean_size": 2.3, "mean_absolute_difference_in_changes_between_members_as_percent_of_their_mean_size": 20.6}, "RPBE against r²SCAN": {"on_each_member's_sign": {"agree": 3, "disagree": 0}, "on_each_pair's_order": {"agree": 2, "disagree": 1}, "mean_difference": -2.43, "mean_absolute_difference_as_percent_of_the_mean_size": 12.4, "mean_absolute_difference_in_changes_between_members_as_percent_of_their_mean_size": 31.2}, "HSE06 against r²SCAN": {"on_each_member's_sign": {"agree": 3, "disagree": 0}, "on_each_pair's_order": {"agree": 3, "disagree": 0}, "mean_difference": 0.23, "mean_absolute_difference_as_percent_of_the_mean_size": 1.2, "mean_absolute_difference_in_changes_between_members_as_percent_of_their_mean_size": 9.5}}}]}